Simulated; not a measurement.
{"formula": "CaCuBi", "space_group": "F-43m", "property": "band gap", "method": {"name": "HSE06, without phonons or spin–orbit coupling, but for the values that name the coupling", "program": "dft", "known_error": "In our tests on 80 compounds of Cu or Ag, HSE06 missed the measured gap by 0.35 eV on average, and was usually too narrow."}, "notes": ["The change that spin–orbit coupling makes to the gap is from HSE06 made self-consistent with it."], "caution": "Some of these results are doubtful; see the notes after them.", "values": {"band_gap_eV": 0.16, "gap_type": "direct", "valence_top_at": "Γ", "conduction_bottom_at": "Γ", "least_direct_gap_eV": 0.16, "band_gap_with_spin_orbit_eV": 0.0}, "structure": {"cell": {"a": 6.605}, "sites": [["Ca", "4a", 0, 0, 0], ["Cu", "4c", 0.25, 0.25, 0.25], ["Bi", "4b", 0.5, 0.5, 0.5]], "relaxed_in": "r²SCAN+rVV10", "starting_structure": "a calculated one from the Alexandria database"}, "ground_state": {"method": "r²SCAN+rVV10", "program": "dft", "energy_above_hull_meV_per_atom": 64, "band_gap_eV": 0.0, "band_gap_with_spin_orbit_eV": 0.0, "magnetic_order": "none"}, "notes_on_the_results": {"notes": ["With the coupling, any gap is under 0.05 eV.", "The remaining notes are on the crystal's structure and ground state.", "Another structure of this formula, one from the Materials Project in space group P6_3/mmc, lies 11 meV per atom below the crystal.", "The ground state's bands, in r²SCAN+rVV10, touch or overlap only slightly, and that functional can close a real gap.", "Spin–orbit coupling takes the ground state's density of states at the Fermi level from 0.03 to 0.07 per eV per atom."]}, "run_times": {"this_property": ["HSE06 single point (3 atoms, 6×6×6 k-mesh): 9 s on 16 vCPUs (Intel Xeon).", "HSE06 single point with band energies, 3 runs (3 atoms, 6×6×6 k-mesh, bands at 2 k-points): 12 to 20 s each on 16 vCPUs (Intel Xeon), summing to 45 s.", "HSE06+SOC single point (3 atoms, 6×6×6 k-mesh): 58 s on 16 vCPUs (Intel Xeon).", "Together these used 30 vCPU-minutes."]}}